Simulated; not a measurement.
{"formula": "AgMg2NpO6", "space_group": "R3", "property": "spin–orbit splittings at the band edges", "method": {"name": "r²SCAN with spin–orbit coupling", "program": "dft", "known_error": "In our tests on 11 semiconductors with no atom heavier than tellurium, r²SCAN's split-off energies were typically 5% under the measured ones (in Carrier and Wei, arXiv:cond-mat/0403409), while its gaps are usually too narrow, and its spin splittings have had only one test against measurement (Sakano et al., arXiv:1205.3005)."}, "notes": ["The bands, and so the gap, were made self-consistent with spin–orbit coupling, with no atom moved.", "Coordinates of k are in the reciprocal axes of the conventional cell.", "The remaining notes are on the crystal's structure and ground state.", "Where empty 5f levels set the gap, that in r²SCAN can be far narrower than a hybrid functional's, and we haven't tested it against measurement.", "With spin–orbit coupling a gap in r²SCAN is usually too narrow, so it needn't be nearer the real one than the gap without."], "structure": {"cell": {"a": 5.402, "c": 14.611}, "sites": [["Ag", "3a", 0, 0, 0], ["Mg", "3a", 0, 0, 0.2087], ["Mg", "3a", 0, 0, 0.7267], ["Np", "3a", 0, 0, 0.5223], ["O", "9b", 0.0049, 0.3406, 0.7898], ["O", "9b", 0.0764, 0.7155, 0.2781]], "relaxed_in": "r²SCAN", "starting_structure": "a calculated one from the Alexandria database"}, "values": {"r²SCAN_gap_without_the_coupling_eV": 0.62, "r²SCAN_gap_with_the_coupling_eV": 0.45, "valence_top_at": "near k = (0.54, −0.23, 0.52)", "conduction_bottom_at": "near k = (0, 0, 0.94)", "valence_spin_splitting_meV": 100, "conduction_spin_splitting_meV": 37}, "ground_state": {"method": "r²SCAN", "program": "dft", "energy_above_hull_meV_per_atom": 93, "magnetic_order": "none"}, "notes_on_the_results": {"notes": ["Without the coupling, neither edge is a threefold level that lies clear of the other bands, so no split-off energy is given.", "Spins at the valence edge: the band's two branches lie 102 meV apart. The edge is a valley away from the k-points at which time reversal makes them meet, so it has no linear coefficient. Of such points the band comes nearest to the edge at the zone-boundary point k = (0.5, 0, 0.5), 53 meV lower, near which its branches part by 2αk, with α of 0.31 eV Å roughly along [0 3 1], 0.19 roughly along [2 −1 1], and next to nothing at right angles to both.", "Spins at the conduction edge: the band's two branches lie 37 meV apart, with their spins along [0 0 1]. The edge is a valley away from the k-points at which time reversal makes them meet, so it has no linear coefficient. Of such points the band comes nearest to the edge at the zone-boundary point k = (0, 0, 1.5), 15 meV higher, near which its branches part by 2αk, with α of 0.14 eV Å across [0 0 1] and 0.09 along it."]}, "run_times": {"this_property": ["r²SCAN+SOC single point with band energies (10 atoms, 5×5×5 k-mesh, with a search for the band edges over many further k-points): 91 s on 16 vCPUs (Intel Xeon)."]}}